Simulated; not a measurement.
{"formula": "La2Ag3AuAl4", "space_group": "P-4m2", "property": "Mössbauer parameters", "of": {"nucleus": "197Au"}, "method": {"name": "r²SCAN", "program": "dft", "known_error": "Those of linear gold(I) were 11 to 38% too small, and those of square-planar gold(III) up to 1.9 mm/s off, most of all where the measured one is near zero."}, "notes": ["Spin–orbit coupling is left out, which can move the gradients at and beside Au. In our tests it moved some heavy elements' by next to nothing, and Bi's in Bi₂Se₃ by over half.", "The line was fitted to shifts from −1.47 to +2.45 mm/s, so one outside that range may be further off."], "structure": {"cell": {"a": 4.449, "c": 10.713}, "sites": [["La", "2g", 0, 0.5, 0.2491], ["Ag", "1a", 0, 0, 0], ["Ag", "2g", 0, 0.5, 0.6307], ["Au", "1b", 0.5, 0.5, 0], ["Al", "1c", 0.5, 0.5, 0.5], ["Al", "1d", 0, 0, 0.5], ["Al", "2g", 0, 0.5, 0.8715]], "relaxed_in": "r²SCAN", "starting_structure": "a calculated one from the Alexandria database"}, "values": {"sites": {"Au": {"isomer_shift_mm_per_s": null, "quadrupole_splitting_mm_per_s": -1.16, "Vzz_1e21_V_per_m2": -10.9, "asymmetry": 0, "Vzz_axis": "along c"}}}, "ground_state": {"method": "r²SCAN", "program": "dft", "energy_above_hull_meV_per_atom": 44, "magnetic_order": "none"}, "notes_on_the_results": {"notes": ["The parameters are for atoms at rest. Velocities are for the γ ray of 77.3 keV. The splitting has the sign of eQVzz, for the ground level's tabulated quadrupole moment Q of +547 mb (Stone, IAEA, INDC(NDS)-0833, 2021).", "At Au the isomer shift comes out as +4.23 mm/s.", "By Löwdin's projections in the DFT code, Au's d orbitals hold 9.58 electrons, and dxy + dx²−y² − (dxz + dyz)/2 − dz² is +0.02, with z along the axis of Vzz. These counts move charge from anions to cations, so they compare only between sites with like neighbours, and to about 0.03 electron. A positive imbalance makes Vzz more positive, but uneven p orbitals, which aren't counted, often outweigh it.", "The isomer shift is against a source in Pt, from the density at the nucleus by a straight line that is fitted to the measured shifts of 12 sites. It misses those by nearly a fifth of their range, so the shift isn't given as a value."]}, "run_times": {"this_property": ["r²SCAN single point with electric field gradients (10 atoms, 1,960 k-points): 61 s on 4 vCPUs (Intel Xeon).", "r²SCAN single point with electric field gradients on a coarser k-mesh as a check (10 atoms, 864 k-points): 2.4 min on 4 vCPUs (Intel Xeon).", "r²SCAN single point (10 atoms, 432 k-points): 45 s on 4 vCPUs (AMD EPYC).", "Together these used 17 vCPU-minutes."]}}